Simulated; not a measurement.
{"subject": "Diffusion of one Au adatom on monolayer MoS₂ under 1.5% of biaxial tension", "series": ["Adatoms on monolayer MoS₂ under 1.5% of biaxial tension, in which the adatom changes", "Au adatoms on monolayer MoS₂, under strain, in which the biaxial strain changes"], "substrate": "The cell has Mo₁₆S₃₂ and one adatom, in 12.88 × 12.88 Å at 60°, and is 18.6 Å high. The sheet is free-standing, with no atom held, and its unstrained r²SCAN+rVV10 lattice constant is 3.172 Å. The clean slab was relaxed in each semilocal method, also from one random shake, which found nothing lower by over 0.02 eV.", "method": {"r²SCAN+rVV10": "Plane-wave PAW in the DFT code, with a cutoff of 450 eV (the middle of a smooth one), 2 × 2 k-points centred on Γ, Gaussian smearing of 0.01 eV extrapolated to zero, and a dipole correction. Spin is collinear, with a free moment. Each site and saddle is converged to 0.03 eV/Å on DFT's own forces, and each saddle's DFT curvature along its path is negative or nearly zero, unless a doubt says otherwise. Forces had an SCF tolerance of 1e-6 eV an atom, which is looser than the default. Each energy had the default, and the program's search for lower electronic states.", "rev-vdW-DF2": "Converged in the same way at its own lattice constant (-0.1%), with a cutoff of 420 eV. Its points began at r²SCAN+rVV10's, and it had no search of its own for other sites or paths.", "PBEsol": "Converged in the same way at its own lattice constant (-1.0%), with a cutoff of 420 eV. r²SCAN+rVV10's points didn't give its barriers, so it had a search of its own, from those paths.", "HSE06+D3(BJ)": "Single points on r²SCAN+rVV10's structures, at 420 eV, with the search for lower electronic states. D3 has its published weights, under which its coefficients can jump along a path, so the barriers are HSE06's without it. Only each route's highest saddle was repeated.", "search": "The learned potential PET-MAD-S v1.6.0, corrected to this case's 13 r²SCAN+rVV10 points, proposed the structures. From 6 unlike places it found 1 site and traced 1 path between sites. Exchange with the surface's atoms isn't covered. Every energy here is DFT's, but which sites a saddle joins, and the stability of each point in other directions, rest on that corrected potential.", "left_out": "The energies have no zero-point or thermal part, and no spin–orbit coupling. The cell is neutral, and the surface has no defects but those named."}, "known_errors": ["Against 87 measured barriers on flat faces, mostly of metals, r²SCAN+rVV10's median error is 26% (0.08 eV), more often too high than too low, which misses our mark of 20%. Between cases that share an adatom or a substrate and differ by over 0.1 eV, it has the right order in 169 of 186 pairs, with a mean error of 47% of the mean difference. The measurements have errors too, and those of different laboratories sometimes differ severalfold. Only 9 of them aren't on metals (Ge(001), Si(001), TiO2(110), graphene), and there the median error is 31% (0.09 eV), or 26% in PBEsol.", "Against 26 measured adsorption energies of metal atoms, nearly all on metals, r²SCAN+rVV10's median error is 26% (0.53 eV; always guessing the measured median gives 15%), and it binds too strongly in 21. That misses our mark of 10%.", "A harder search from other starts, begun on another potential, was made for 10 random cases of this sort. It changed 1 of 8 barriers by over 0.03 eV (+0.03 eV), and 1 more had a value in only one of the searches. Rearranged structures are only met by chance, and it met one over 0.1 eV below the usual search's lowest in none of those cases. In one its lowest site was 0.4 eV (15%) higher.", "In 5 random cases on sheets, a wider cell changed barriers by a mean of 0.01 eV (2% of their mean size) and at most 0.02 eV, and adsorption energies by a mean of 0.03 eV (1% of their mean size) and at most 0.08 eV. In 1 case the larger cell gave no barrier."], "meanings": "An adsorption energy is from the clean slab and the free atom, and is negative where the atom binds. A barrier for hopping is the highest saddle on the lowest route that was found from the adatom's lowest site to a copy of it, less that site's energy. A structure counts as rearranged, and not as a site, if an atom of the slab has left its place, or if the adatom lies over 2 Å below where it would touch the slab from above (by covalent radii).", "energies_eV": {"barrier for hopping, in the easiest direction": {"r²SCAN+rVV10": 0.071, "rev-vdW-DF2": 0.045, "PBEsol": 0.034, "HSE06": 0.072}, "adsorption energy": {"r²SCAN+rVV10": -1.051, "rev-vdW-DF2": -0.917, "PBEsol": -1.034, "HSE06+D3(BJ)": -0.948}}, "agreement_between_methods": ["The barrier for hopping spans 0.038 eV among these 4 methods, or 68% of their mean size.", "The adsorption energy spans 0.134 eV among these 4 methods, or 14% of their mean size.", "They agree on the sign of each energy that more than one of them gives."], "rates_per_second": {"about": "At 25, 100, 250 and 400 °C, for crossing one copy of that saddle from the site that its barrier counts from, by transition-state theory with no tunnelling or recrossing. The prefactors haven't been checked against measurements, and an error of 0.1 eV in a barrier changes a rate 49-fold at 25 °C and 5.6-fold at 400 °C.", "hopping, in the easiest direction": {"prefactor": "6.2e12, 7.8e12, 1.1e13, 1.4e13 (assumed to be kT/h, so these rates may be tenfold off or more)", "note": "The barrier is under 3 kT from 25 °C in r²SCAN+rVV10, rev-vdW-DF2, PBEsol and HSE06. The motion is then no longer by separate hops, and the rate is only a scale.", "r²SCAN+rVV10": "3.9e11, 8.5e11, 2.3e12, 4.1e12", "rev-vdW-DF2": "1.1e12, 1.9e12, 4.0e12, 6.5e12", "PBEsol": "1.7e12, 2.7e12, 5.1e12, 7.8e12", "HSE06": "3.8e11, 8.3e11, 2.2e12, 4.1e12", "fastest_over_slowest": "4.4, 3.3, 2.3, 1.9"}}, "routes_in_r²SCAN+rVV10": {"barrier for hopping, in the easiest direction": "Routes of this height span the whole plane. On the corrected potential one of them has 1 move, of 3.2 Å, and advances by (-3.2, 0.0) Å."}, "sites_and_saddles_in_r²SCAN+rVV10": {"lowest site": {"place": "the site above S", "nearest_neighbours_A": "1 S at 2.30", "height_over_the_clean_slab's_outermost_atom_A": 2.27, "most_displaced_atom_of_the_slab": "S, by 0.03 Å", "adatom's_Bader_charge_e": -0.05, "adatom's_Hirshfeld_moment_muB": 0.64, "cell's_moment_muB": 1.0, "highest_filled_and_lowest_empty_level_at_the_sampled_k_points_from_the_vacuum_eV": {"r²SCAN+rVV10": [-5.29, -4.6], "HSE06+D3(BJ)": [-5.2, -4.39]}, "atoms_around_the_adatom_A": "Au 0.00 0.00 0.00; S -0.03 -0.02 -2.30; S 1.58 2.77 -2.27; S 3.19 -0.03 -2.27; S -1.64 2.76 -2.27; S 1.58 -2.81 -2.27; S -3.25 -0.03 -2.27; S -1.64 -2.81 -2.27"}, "saddle of the hop": {"energy_over_the_lowest_site_eV": 0.071, "place": "0.4 Å from a hexagon's centre", "nearest_neighbours_A": "2 S at 2.59, 1 S at 3.04", "height_over_the_clean_slab's_outermost_atom_A": 1.99, "most_displaced_atom_of_the_slab": "S, by 0.02 Å", "adatom's_Bader_charge_e": 0.03, "adatom's_Hirshfeld_moment_muB": 0.53, "cell's_moment_muB": 1.0, "highest_filled_and_lowest_empty_level_at_the_sampled_k_points_from_the_vacuum_eV": {"r²SCAN+rVV10": [-5.3, -4.78], "HSE06+D3(BJ)": [-5.24, -4.43]}, "adatom's_rough_share_of_the_motion_along_the_path": 0.97, "atoms_around_the_adatom_A": "Au 0.00 0.00 0.00; S 1.60 -0.48 -1.98; S -1.60 -0.48 -1.98; S 0.00 2.30 -1.99; Mo 0.00 -1.42 -3.53; S 0.00 -3.28 -1.99; Mo 1.61 1.37 -3.53; Mo -1.61 1.37 -3.53"}}, "in_the_other_searches": {"PBEsol": {"lowest site": {"place": "a hexagon's centre", "nearest_neighbours_A": "1 S at 2.61, 1 S at 2.64, 1 S at 2.66", "size_of_the_adatom's_moment_muB": 0.46}, "saddle of the easiest hop": {"place": "the site above S", "nearest_neighbours_A": "1 S at 2.29", "size_of_the_adatom's_moment_muB": 0.58}}}, "clean_surface": {"band_edges_on_a_Γ_centred_3x3_mesh_from_the_vacuum_eV": {"r²SCAN+rVV10": [-6.05, -4.64], "HSE06+D3(BJ)": [-6.31, -4.5]}, "the_same_at_the_k_points_of_the_adatom's_runs,_which_can_miss_the_edges": {"r²SCAN+rVV10": [-6.05, -4.45], "HSE06+D3(BJ)": [-6.31, -4.27]}}, "free_atom": {"moment_muB": {"r²SCAN+rVV10": 1.0, "rev-vdW-DF2": 1.0, "PBEsol": 1.0, "HSE06+D3(BJ)": 1.0}}, "run_times": ["r²SCAN+rVV10 scan of a sheet's lattice constant in the DFT code (3 atoms): 13 s on 8 vCPUs (AMD EPYC).", "r²SCAN+rVV10 relaxation of a clean slab (48 atoms): 180 s on 16 vCPUs (AMD EPYC).", "search for sites and paths on the learned potential PET-MAD-S v1.6.0 (49 atoms): 49 s on 8 vCPUs (AMD EPYC).", "r²SCAN+rVV10 single points that steer the search in the DFT code, 3 runs (49 atoms): 62 to 82 s each on 16 vCPUs (AMD EPYC, Intel Xeon).", "search for sites and paths on the learned potential PET-MAD-S v1.6.0, corrected to the DFT points so far, 6 runs (49 atoms): 90 to 191 s each on 8 vCPUs (AMD EPYC, Intel Xeon).", "r²SCAN+rVV10 points that settle a minimum, and its search for lower states, in the DFT code (49 atoms): 185 s on 16 vCPUs (AMD EPYC).", "r²SCAN+rVV10 points that settle a saddle, and its search for lower states, in the DFT code (49 atoms): 218 s on 16 vCPUs (AMD EPYC).", "r²SCAN+rVV10 single point of a clean slab, with the search for lower states, in the DFT code (48 atoms): 331 s on 16 vCPUs (AMD EPYC 9755).", "r²SCAN+rVV10 states of a free atom in the DFT code (1 atoms): 21 s on 8 vCPUs (AMD EPYC).", "r²SCAN+rVV10 single point of a clean slab, for its band edges, in the DFT code (48 atoms): 10 s on 32 vCPUs (AMD EPYC).", "r²SCAN+rVV10 single points for the adatom's vibrations in the DFT code, 2 runs (49 atoms): 241 to 312 s each on 16 vCPUs (AMD EPYC 9755, Intel Xeon).", "rev-vdW-DF2 scan of a sheet's lattice constant in the DFT code (3 atoms): 16 s on 8 vCPUs (AMD EPYC).", "rev-vdW-DF2 relaxation of a clean slab, 2 runs (48 atoms): 27 to 107 s each on 16 vCPUs (AMD EPYC 9755, Intel Xeon Platinum 8488C).", "rev-vdW-DF2 single point of a clean slab, with the search for lower states, in the DFT code (48 atoms): 84 s on 16 vCPUs (Intel Xeon).", "rev-vdW-DF2 states of a free atom in the DFT code (1 atoms): 17 s on 8 vCPUs (AMD EPYC).", "rev-vdW-DF2 points that settle a minimum, and its search for lower states, in the DFT code (49 atoms): 102 s on 16 vCPUs (AMD EPYC).", "rev-vdW-DF2 points that settle a saddle, and its search for lower states, in the DFT code (49 atoms): 91 s on 16 vCPUs (AMD EPYC).", "PBEsol scan of a sheet's lattice constant in the DFT code (3 atoms): 12 s on 8 vCPUs (AMD EPYC).", "PBEsol relaxation of a clean slab, 2 runs (48 atoms): 10 to 94 s each on 16 vCPUs (AMD EPYC 9755).", "PBEsol single point of a clean slab, with the search for lower states, in the DFT code (48 atoms): 43 s on 16 vCPUs (AMD EPYC 9755).", "PBEsol states of a free atom in the DFT code (1 atoms): 10 s on 8 vCPUs (AMD EPYC).", "PBEsol points that settle a minimum, and its search for lower states, in the DFT code, 3 runs (49 atoms): 70 to 195 s each on 16 vCPUs (Intel Xeon).", "PBEsol points that settle a saddle, and its search for lower states, in the DFT code, 2 runs (49 atoms): 190 to 251 s each on 16 vCPUs (Intel Xeon).", "PBEsol single points that steer the search in the DFT code, 3 runs (49 atoms): 29 to 53 s each on 16 vCPUs (AMD EPYC 9755, Intel Xeon).", "HSE06+D3(BJ) single point of a clean slab, with the search for lower states, in the DFT code (48 atoms): 24 s on one H100.", "HSE06+D3(BJ) states of a free atom in the DFT code (1 atoms): 19 s on 8 vCPUs (AMD EPYC).", "HSE06+D3(BJ) single point of a clean slab, for its band edges, in the DFT code (48 atoms): 8 s on one H100.", "HSE06+D3(BJ) single points, with the search for lower states, in the DFT code (49 atoms): 53 s on one H100."]}